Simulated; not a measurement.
{"formula": "Pd5Pt6Al", "space_group": "Immm", "property": "plasma frequency and Fermi velocity", "method": {"name": "r²SCAN", "program": "The DFT code and BoltzTraP2 26.3.1", "known_error": "In our tests on 28 metals, its plasma frequencies missed the measured ones by 13% in the median and were mostly too high, most of all in the magnets Fe and FeSn, at 1.7 and 2.6 times the measured."}, "notes": ["BoltzTraP2 interpolated the bands from 11197 irreducible k-points. The sums over the Fermi surface are at 300 K, without spin–orbit coupling. The plasma frequency is Drude's, unscreened. All electrons are taken to have one mean free path λ, which isn't calculated. Correlations that make electrons heavier are left out."], "caution": "Some of these results are doubtful; see the notes after them.", "structure": {"cell": {"a": 3.885, "b": 7.837, "c": 11.764}, "sites": [["Pd", "2a", 0, 0, 0], ["Pd", "4i", 0, 0, 0.3346], ["Pd", "4j", 0.5, 0, 0.1641], ["Pt", "4h", 0, 0.2405, 0.5], ["Pt", "8l", 0, 0.2541, 0.1649], ["Al", "2d", 0.5, 0, 0.5]], "relaxed_in": "r²SCAN", "starting_structure": "a calculated one from the Alexandria database"}, "values": {"plasma_frequency_eV": 4.5, "rms_fermi_velocity_1e5_m_per_s": 3.07, "resistivity_times_mean_free_path_1e-16_ohm_m2": 9.03, "lowest_plasma_frequency_eV": 4.16, "highest_plasma_frequency_eV": 4.89, "resistivity_times_mean_free_path_along_best_axis_1e-16_ohm_m2": 7.87, "resistivity_times_mean_free_path_along_worst_axis_1e-16_ohm_m2": 10.3}, "ground_state": {"method": "r²SCAN", "program": "dft", "energy_above_hull_meV_per_atom": 8, "magnetic_order": "none"}, "notes_on_the_results": {"notes": ["The plasma frequency is 4.89 eV along a, 4.42 along b and 4.16 along c, with a root mean square of 4.50. On their own k-mesh, these sums have 1.23 states per eV and atom at the Fermi level.", "The resistivity times λ is 7.87 × 10⁻¹⁶ Ω m² along a, 9.28 along b and 10.3 along c, with a harmonic mean of 9.03.", "These figures aren't quite converged: between the two densest k-meshes that were used, the lowest, the middle and the highest plasma frequency differ by 0.17, 0.11 and 0.18 eV, and their root mean square by 3%."]}, "run_times": {"this_property": ["r²SCAN single point with band energies, 29 runs (12 atoms, 288 k-points): from 10 s (bands at 192 k-points) to 96 s (bands at 800 k-points) on 16 vCPUs, summing to 21 min.", "BoltzTraP2, band interpolation and Boltzmann transport, 4 runs (12 atoms, 11 bands): from 5 s (192 irreducible k-points) to 15 s (1,319 irreducible k-points) on 4 vCPUs (Intel Xeon), summing to 36 s.", "BoltzTraP2, band interpolation and Boltzmann transport, 2 runs (12 atoms, 11 bands): 48 s (3,789 irreducible k-points) and 6.4 min (11,197 irreducible k-points) on 32 vCPUs.", "Together these used 9.5 vCPU-hours."]}}